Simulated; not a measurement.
{"material": "amorphous Sm₀.₈Nb₀.₂O₁.₇ on GaN", "family": "amorphous insulators on GaN and silicon carbide", "design": {"channel": "GaN", "host": "Sm", "guest": "Nb", "share": 0.2, "nitrogen": 0}, "what": "one periodic stack of partly crystallised Sm₀.₈Nb₀.₂O₁.₇ and GaN(0001), with two interfaces", "formula": "Ga120Nb7Sm29H18N120O70", "method": "Quenched from the melt with the learned potential PET-MAD, and partly relaxed in r²SCAN (our DFT code) with the channel's inner planes held. The barriers use this stack's line-up, HSE06 edges for the channel, and dielectric-dependent PBE0 edges for the vibrating glass. The channel is two mirrored halves, whose backs are capped with hydrogen and face each other across a gap.", "check_against_measurements": {"summary": "Barriers for holes were compared with 18 photoemission values from three groups, mostly of simple oxides on GaN. A change of insulator within one group's values was 0.63 eV off, against 1.03 eV for predicting no change, but among the metal oxides alone it was hardly better than predicting no change. Barriers for electrons failed the same check (1.6 eV off, no better than no change), and oxynitrides, the interface's own dipole and the other properties are unchecked.", "properties": {"barrier for holes": {"bar": "missed, with an error in a change of 0.63 eV, where 0.5 was allowed and predicting no change gives 1.03", "least_change_taken_as_resolved": "0.65 eV"}}, "failed": {"barrier for electrons": "an error in a change of 1.63 eV, against a bar of 0.50 and 1.60 for predicting no change"}}, "known_limit": "Against 12 measured cases on GaN and SiC, ten of this method's conduction edges were within about 0.8 eV, as often high as low. MgO's was about 3 eV too low, and that of an oxide of Al and Ti 1.5 eV too high. So a change in the barrier for electrons between insulators was no better than predicting none. Where our DFT code holds a lanthanide's 4f shell in the core, it uses pslibrary's PAW files with an added f projector. That projector was set by agreement with VASP, so a repeat in VASP isn't wholly independent.", "caveats": ["The learned potential treated Sm as Y. DFT has Sm with its 4f shell in the core, so the edges leave out any 4f levels.", "By our own rule, a cell is partly crystallised if its cations' strongest Bragg peak is over half a perfect crystal's. Glassy ones have 0.15 to 0.4 of it, and some lie between.", "The hybrid's gaps of these glasses can miss those of real films by about 2 eV either way. Silica's is 9.9 eV against a measured 8.9 (Afanas'ev and Stesmans, 2000), and MgO's barriers on GaN are 2.3 eV for holes and 0.1 for electrons, against a measured 1.2 and 2.8 (Supardan and colleagues, 2019)."], "quench_ps": 13.8, "partly_crystallised": true, "strongest_bragg_peak_of_the_cations": 0.507, "barriers_ev": {"electrons": 1.139, "holes": 1.013}, "r2scan_gap_at_one_k_point_ev": 2.28, "largest_force_left_ev_angstrom": 0.259, "structure_from_learned_potential": {"lattice_angstrom": [[9.567, 5.524, 0.0], [-9.567, 5.524, 0.0], [0.0, 0.0, 45.527]], "sites_fractional": [["Ga", 0.9955, 0.4965, 0.6169], ["Ga", 0.1628, 0.8306, 0.6159], ["Ga", 0.0072, 0.003, 0.6166], ["Ga", 0.1627, 0.3313, 0.6194], ["Ga", 0.3271, 0.6623, 0.6155], ["Ga", 0.3345, 0.1658, 0.6192], ["Ga", 0.4986, 0.4981, 0.618], ["Ga", 0.6605, 0.8315, 0.6158], ["Ga", 0.4955, 0.997, 0.6067], ["Ga", 0.6648, 0.3367, 0.6157], ["Ga", 0.8337, 0.6688, 0.6161], ["Ga", 0.8267, 0.1608, 0.6185], ["N", 0.1617, 0.6634, 0.6017], ["N", 0.3295, 0.9993, 0.6017], ["N", 0.171, 0.1699, 0.603], ["N", 0.3305, 0.4964, 0.603], ["N", 0.495, 0.8298, 0.6007], ["N", 0.4966, 0.3318, 0.6025], ["N", 0.6633, 0.6654, 0.6024], ["N", 0.8332, 0.9984, 0.6034], ["N", 0.6639, 0.1663, 0.6021], ["N", 0.8321, 0.5007, 0.6021], ["N", 0.9996, 0.8337, 0.6015], ["N", 0.9943, 0.3277, 0.6034], ["Ga", 0.1656, 0.666, 0.5593], ["Ga", 0.3302, 0.0005, 0.5583], ["Ga", 0.1676, 0.1679, 0.5602], ["Ga", 0.3328, 0.4983, 0.5601], ["Ga", 0.4995, 0.8306, 0.5577], ["Ga", 0.4988, 0.3332, 0.5598], ["Ga", 0.666, 0.6656, 0.5596], ["Ga", 0.834, 0.0002, 0.5601], ["Ga", 0.6692, 0.1691, 0.5584], ["Ga", 0.834, 0.5008, 0.5594], ["Ga", 0.9995, 0.8334, 0.5592], ["Ga", 0.0001, 0.3327, 0.5603], ["N", 0.0, 0.5, 0.5452], ["N", 0.1667, 0.8333, 0.5452], ["N", 0.0, 0.0, 0.5452], ["N", 0.1667, 0.3333, 0.5452], ["N", 0.3333, 0.6667, 0.5452], ["N", 0.3333, 0.1667, 0.5452], ["N", 0.5, 0.5, 0.5452], ["N", 0.6667, 0.8333, 0.5452], ["N", 0.5, 0.0, 0.5452], ["N", 0.6667, 0.3333, 0.5452], ["N", 0.8333, 0.6667, 0.5452], ["N", 0.8333, 0.1667, 0.5452], ["Ga", 0.0, 0.5, 0.5022], ["Ga", 0.1667, 0.8333, 0.5022], ["Ga", 0.0, 0.0, 0.5022], ["Ga", 0.1667, 0.3333, 0.5022], ["Ga", 0.3333, 0.6667, 0.5022], ["Ga", 0.3333, 0.1667, 0.5022], ["Ga", 0.5, 0.5, 0.5022], ["Ga", 0.6667, 0.8333, 0.5022], ["Ga", 0.5, 0.0, 0.5022], ["Ga", 0.6667, 0.3333, 0.5022], ["Ga", 0.8333, 0.6667, 0.5022], ["Ga", 0.8333, 0.1667, 0.5022], ["N", 0.1667, 0.6667, 0.4881], ["N", 0.3333, 1.0, 0.4881], ["N", 0.1667, 0.1667, 0.4881], ["N", 0.3333, 0.5, 0.4881], ["N", 0.5, 0.8333, 0.4881], ["N", 0.5, 0.3333, 0.4881], ["N", 0.6667, 0.6667, 0.4881], ["N", 0.8333, 1.0, 0.4881], ["N", 0.6667, 0.1667, 0.4881], ["N", 0.8333, 0.5, 0.4881], ["N", 0.0, 0.8333, 0.4881], ["N", 1.0, 0.3333, 0.4881], ["Ga", 0.1667, 0.6667, 0.4451], ["Ga", 0.3333, 1.0, 0.4451], ["Ga", 0.1667, 0.1667, 0.4451], ["Ga", 0.3333, 0.5, 0.4451], ["Ga", 0.5, 0.8333, 0.4451], ["Ga", 0.5, 0.3333, 0.4451], ["Ga", 0.6667, 0.6667, 0.4451], ["Ga", 0.8333, 1.0, 0.4451], ["Ga", 0.6667, 0.1667, 0.4451], ["Ga", 0.8333, 0.5, 0.4451], ["Ga", 0.0, 0.8333, 0.4451], ["Ga", 1.0, 0.3333, 0.4451], ["N", 0.0, 0.5, 0.4311], ["N", 0.1667, 0.8333, 0.4311], ["N", 0.0, 0.0, 0.4311], ["N", 0.1667, 0.3333, 0.4311], ["N", 0.3333, 0.6667, 0.4311], ["N", 0.3333, 0.1667, 0.4311], ["N", 0.5, 0.5, 0.4311], ["N", 0.6667, 0.8333, 0.4311], ["N", 0.5, 0.0, 0.4311], ["N", 0.6667, 0.3333, 0.4311], ["N", 0.8333, 0.6667, 0.4311], ["N", 0.8333, 0.1667, 0.4311], ["Ga", 0.0, 0.5, 0.3881], ["Ga", 0.1667, 0.8333, 0.3881], ["Ga", 0.0, 0.0, 0.3881], ["Ga", 0.1667, 0.3333, 0.3881], ["Ga", 0.3333, 0.6667, 0.3881], ["Ga", 0.3333, 0.1667, 0.3881], ["Ga", 0.5, 0.5, 0.3881], ["Ga", 0.6667, 0.8333, 0.3881], ["Ga", 0.5, 0.0, 0.3881], ["Ga", 0.6667, 0.3333, 0.3881], ["Ga", 0.8333, 0.6667, 0.3881], ["Ga", 0.8333, 0.1667, 0.3881], ["N", 0.1667, 0.6667, 0.374], ["N", 0.3333, 1.0, 0.374], ["N", 0.1667, 0.1667, 0.374], ["N", 0.3333, 0.5, 0.374], ["N", 0.5, 0.8333, 0.374], ["N", 0.5, 0.3333, 0.374], ["N", 0.6667, 0.6667, 0.374], ["N", 0.8333, 1.0, 0.374], ["N", 0.6667, 0.1667, 0.374], ["N", 0.8333, 0.5, 0.374], ["N", 0.0, 0.8333, 0.374], ["N", 1.0, 0.3333, 0.374], ["H", 0.3333, 1.0, 0.3516], ["H", 0.1667, 0.1667, 0.3516], ["H", 0.3333, 0.5, 0.3516], ["H", 0.5, 0.8333, 0.3516], ["H", 0.6667, 0.6667, 0.3516], ["H", 0.6667, 0.1667, 0.3516], ["H", 0.8333, 0.5, 0.3516], ["H", 0.0, 0.8333, 0.3516], ["H", 1.0, 0.3333, 0.3516], ["Ga", 0.994, 0.4997, 0.0005], ["Ga", 0.1711, 0.8343, 0.9997], ["Ga", 0.0052, 0.0087, 0.9984], ["Ga", 0.169, 0.337, 0.0015], ["Ga", 0.3391, 0.6643, 0.0002], ["Ga", 0.3367, 0.166, 0.9995], ["Ga", 0.51, 0.5032, 0.0009], ["Ga", 0.6702, 0.8362, 0.0001], ["Ga", 0.5017, 0.9996, 0.9984], ["Ga", 0.67, 0.3404, 0.0002], ["Ga", 0.8374, 0.6734, 0.0023], ["Ga", 0.8351, 0.1684, 0.9976], ["N", 0.1688, 0.6647, 0.013], ["N", 0.3369, 1.0, 0.0139], ["N", 0.1721, 0.1699, 0.0137], ["N", 0.3393, 0.5008, 0.0148], ["N", 0.5018, 0.8347, 0.0136], ["N", 0.5009, 0.3311, 0.0143], ["N", 0.6712, 0.6725, 0.0153], ["N", 0.8364, 0.0044, 0.0136], ["N", 0.6679, 0.1689, 0.0123], ["N", 0.8331, 0.5045, 0.0156], ["N", 0.0077, 0.8415, 0.0134], ["N", 0.9987, 0.3349, 0.0138], ["Ga", 0.1671, 0.6664, 0.0566], ["Ga", 0.3343, 0.0002, 0.0567], ["Ga", 0.1675, 0.1666, 0.0567], ["Ga", 0.3343, 0.5002, 0.0573], ["Ga", 0.5004, 0.8339, 0.0567], ["Ga", 0.4999, 0.3326, 0.057], ["Ga", 0.667, 0.6676, 0.0576], ["Ga", 0.834, 0.001, 0.0564], ["Ga", 0.667, 0.1667, 0.056], ["Ga", 0.8331, 0.5003, 0.0578], ["Ga", 0.0017, 0.8353, 0.0567], ["Ga", 0.9991, 0.333, 0.0568], ["N", 0.0, 0.5, 0.0711], ["N", 0.1667, 0.8333, 0.0711], ["N", 0.0, 0.0, 0.0711], ["N", 0.1667, 0.3333, 0.0711], ["N", 0.3333, 0.6667, 0.0711], ["N", 0.3333, 0.1667, 0.0711], ["N", 0.5, 0.5, 0.0711], ["N", 0.6667, 0.8333, 0.0711], ["N", 0.5, 0.0, 0.0711], ["N", 0.6667, 0.3333, 0.0711], ["N", 0.8333, 0.6667, 0.0711], ["N", 0.8333, 0.1667, 0.0711], ["Ga", 0.0, 0.5, 0.1141], ["Ga", 0.1667, 0.8333, 0.1141], ["Ga", 0.0, 0.0, 0.1141], ["Ga", 0.1667, 0.3333, 0.1141], ["Ga", 0.3333, 0.6667, 0.1141], ["Ga", 0.3333, 0.1667, 0.1141], ["Ga", 0.5, 0.5, 0.1141], ["Ga", 0.6667, 0.8333, 0.1141], ["Ga", 0.5, 0.0, 0.1141], ["Ga", 0.6667, 0.3333, 0.1141], ["Ga", 0.8333, 0.6667, 0.1141], ["Ga", 0.8333, 0.1667, 0.1141], ["N", 0.1667, 0.6667, 0.1282], ["N", 0.3333, 1.0, 0.1282], ["N", 0.1667, 0.1667, 0.1282], ["N", 0.3333, 0.5, 0.1282], ["N", 0.5, 0.8333, 0.1282], ["N", 0.5, 0.3333, 0.1282], ["N", 0.6667, 0.6667, 0.1282], ["N", 0.8333, 1.0, 0.1282], ["N", 0.6667, 0.1667, 0.1282], ["N", 0.8333, 0.5, 0.1282], ["N", 0.0, 0.8333, 0.1282], ["N", 1.0, 0.3333, 0.1282], ["Ga", 0.1667, 0.6667, 0.1711], ["Ga", 0.3333, 1.0, 0.1711], ["Ga", 0.1667, 0.1667, 0.1711], ["Ga", 0.3333, 0.5, 0.1711], ["Ga", 0.5, 0.8333, 0.1711], ["Ga", 0.5, 0.3333, 0.1711], ["Ga", 0.6667, 0.6667, 0.1711], ["Ga", 0.8333, 1.0, 0.1711], ["Ga", 0.6667, 0.1667, 0.1711], ["Ga", 0.8333, 0.5, 0.1711], ["Ga", 0.0, 0.8333, 0.1711], ["Ga", 1.0, 0.3333, 0.1711], ["N", 0.0, 0.5, 0.1852], ["N", 0.1667, 0.8333, 0.1852], ["N", 0.0, 0.0, 0.1852], ["N", 0.1667, 0.3333, 0.1852], ["N", 0.3333, 0.6667, 0.1852], ["N", 0.3333, 0.1667, 0.1852], ["N", 0.5, 0.5, 0.1852], ["N", 0.6667, 0.8333, 0.1852], ["N", 0.5, 0.0, 0.1852], ["N", 0.6667, 0.3333, 0.1852], ["N", 0.8333, 0.6667, 0.1852], ["N", 0.8333, 0.1667, 0.1852], ["Ga", 0.0, 0.5, 0.2282], ["Ga", 0.1667, 0.8333, 0.2282], ["Ga", 0.0, 0.0, 0.2282], ["Ga", 0.1667, 0.3333, 0.2282], ["Ga", 0.3333, 0.6667, 0.2282], ["Ga", 0.3333, 0.1667, 0.2282], ["Ga", 0.5, 0.5, 0.2282], ["Ga", 0.6667, 0.8333, 0.2282], ["Ga", 0.5, 0.0, 0.2282], ["Ga", 0.6667, 0.3333, 0.2282], ["Ga", 0.8333, 0.6667, 0.2282], ["Ga", 0.8333, 0.1667, 0.2282], ["N", 0.1667, 0.6667, 0.2422], ["N", 0.3333, 1.0, 0.2422], ["N", 0.1667, 0.1667, 0.2422], ["N", 0.3333, 0.5, 0.2422], ["N", 0.5, 0.8333, 0.2422], ["N", 0.5, 0.3333, 0.2422], ["N", 0.6667, 0.6667, 0.2422], ["N", 0.8333, 1.0, 0.2422], ["N", 0.6667, 0.1667, 0.2422], ["N", 0.8333, 0.5, 0.2422], ["N", 0.0, 0.8333, 0.2422], ["N", 1.0, 0.3333, 0.2422], ["H", 0.3333, 1.0, 0.2646], ["H", 0.1667, 0.1667, 0.2646], ["H", 0.3333, 0.5, 0.2646], ["H", 0.5, 0.8333, 0.2646], ["H", 0.6667, 0.6667, 0.2646], ["H", 0.6667, 0.1667, 0.2646], ["H", 0.8333, 0.5, 0.2646], ["H", 0.0, 0.8333, 0.2646], ["H", 1.0, 0.3333, 0.2646], ["O", 0.0015, 0.0322, 0.9582], ["O", 0.9664, 0.0408, 0.8942], ["Sm", 0.2624, 0.0806, 0.8133], ["O", 0.8569, 0.1944, 0.7866], ["O", 0.3791, 0.2331, 0.7778], ["O", 0.1895, 0.2463, 0.8463], ["Sm", 0.0234, 0.0884, 0.7461], ["O", 0.7853, 0.6657, 0.9071], ["Sm", 0.5064, 0.8068, 0.9291], ["O", 0.4182, 0.0173, 0.7117], ["O", 0.3254, 0.6659, 0.6553], ["O", 0.0789, 0.9652, 0.8471], ["O", 0.5002, 0.494, 0.6589], ["Sm", 0.6012, 0.1579, 0.6819], ["O", 0.4462, 0.6081, 0.9021], ["O", 0.0261, 0.0008, 0.6566], ["O", 0.0238, 0.2818, 0.7328], ["Sm", 0.8276, 0.8602, 0.6759], ["O", 0.8021, 0.915, 0.7724], ["O", 0.0703, 0.4183, 0.842], ["O", 0.9944, 0.6247, 0.9103], ["O", 0.6273, 0.0206, 0.8523], ["O", 0.6962, 0.371, 0.9595], ["Sm", 0.8983, 0.8743, 0.8137], ["Nb", 0.7905, 0.0393, 0.8718], ["O", 0.1496, 0.3226, 0.6599], ["O", 0.2409, 0.467, 0.7895], ["O", 0.9698, 0.5206, 0.9604], ["O", 0.3273, 0.8182, 0.9079], ["O", 0.9382, 0.9067, 0.7174], ["Sm", 0.6764, 0.2013, 0.9316], ["O", 0.0836, 0.0846, 0.7919], ["O", 0.0542, 0.5313, 0.7194], ["Sm", 0.8421, 0.8587, 0.9342], ["O", 0.5266, 0.9401, 0.7639], ["O", 0.6895, 0.8739, 0.8956], ["O", 0.0012, 0.5284, 0.777], ["Sm", 0.1716, 0.9814, 0.6892], ["O", 0.1741, 0.8367, 0.6558], ["Nb", 0.8252, 0.541, 0.9346], ["Sm", 0.7081, 0.5095, 0.6866], ["O", 0.5364, 0.5015, 0.9619], ["O", 0.6383, 0.8326, 0.6558], ["O", 0.3669, 0.7343, 0.7157], ["Sm", 0.6857, 0.9897, 0.7998], ["Sm", 0.4644, 0.5959, 0.8074], ["Sm", 0.0198, 0.2161, 0.9297], ["Sm", 0.365, 0.4523, 0.9373], ["O", 0.8327, 0.6812, 0.6564], ["Sm", 0.2739, 0.4728, 0.8674], ["O", 0.3459, 0.129, 0.8598], ["O", 0.6606, 0.3386, 0.6558], ["O", 0.3449, 0.1515, 0.6594], ["Nb", 0.5293, 0.3624, 0.7569], ["O", 0.8375, 0.1998, 0.8939], ["O", 0.1803, 0.9693, 0.9048], ["O", 0.2338, 0.7428, 0.7669], ["O", 0.7594, 0.3963, 0.9049], ["Sm", 0.0577, 0.2668, 0.8105], ["O", 0.8798, 0.0597, 0.8358], ["O", 0.3462, 0.4829, 0.7141], ["O", 0.2964, 0.9048, 0.8226], ["O", 0.1567, 0.8109, 0.7206], ["O", 0.6709, 0.6836, 0.7048], ["Sm", 0.7719, 0.7354, 0.7468], ["O", 0.6726, 0.8411, 0.9595], ["Sm", 0.1734, 0.6531, 0.8159], ["O", 0.8356, 0.1795, 0.9567], ["O", 0.7677, 0.2759, 0.7092], ["Sm", 0.2101, 0.4999, 0.7436], ["Nb", 0.3228, 0.993, 0.9331], ["O", 0.8479, 0.5881, 0.7297], ["Sm", 0.4788, 0.659, 0.6844], ["O", 0.2021, 0.8347, 0.959], ["Nb", 0.186, 0.1247, 0.8761], ["Sm", 0.9549, 0.4481, 0.8771], ["Sm", 0.1651, 0.6715, 0.6812], ["Sm", 0.852, 0.331, 0.7534], ["O", 0.5773, 0.5476, 0.7693], ["O", 0.1698, 0.351, 0.9616], ["O", 0.9975, 0.4945, 0.6574], ["Sm", 0.636, 0.6647, 0.8693], ["O", 0.4689, 0.496, 0.8456], ["O", 0.2394, 0.2735, 0.9044], ["O", 0.6522, 0.7915, 0.8229], ["O", 0.79, 0.1514, 0.6585], ["O", 0.5269, 0.3476, 0.7151], ["Nb", 0.3744, 0.8741, 0.7393], ["Sm", 0.403, 0.9487, 0.8643], ["O", 0.2029, 0.1501, 0.7177], ["O", 0.4781, 0.0889, 0.9063], ["Sm", 0.9945, 0.7749, 0.8765], ["O", 0.1182, 0.4496, 0.9052], ["O", 0.8261, 0.7143, 0.8469], ["Sm", 0.965, 0.3162, 0.6847], ["O", 0.5011, 0.9954, 0.9567], ["O", 0.6636, 0.3285, 0.7697], ["O", 0.048, 0.6465, 0.8526], ["O", 0.3485, 0.666, 0.839], ["Nb", 0.0246, 0.6709, 0.7495], ["O", 0.9682, 0.772, 0.7745], ["Sm", 0.3205, 0.3143, 0.6864], ["O", 0.3403, 0.1347, 0.9585], ["O", 0.8485, 0.6913, 0.9617], ["O", 0.3512, 0.6487, 0.959], ["Sm", 0.1649, 0.6293, 0.9354]]}, "structure_after_r2scan": {"lattice_angstrom": [[9.567, 5.524, 0.0], [-9.567, 5.524, 0.0], [0.0, 0.0, 45.527]], "sites_fractional": [["Ga", 0.9922, 0.4948, 0.6166], ["Ga", 0.1651, 0.8298, 0.615], ["Ga", 0.0131, 0.0051, 0.6163], ["Ga", 0.163, 0.3357, 0.6186], ["Ga", 0.3299, 0.6634, 0.6144], ["Ga", 0.3379, 0.1636, 0.6173], ["Ga", 0.5006, 0.498, 0.616], ["Ga", 0.66, 0.8285, 0.6145], ["Ga", 0.4993, 0.9973, 0.6074], ["Ga", 0.6689, 0.3362, 0.6154], ["Ga", 0.837, 0.6765, 0.615], ["Ga", 0.832, 0.1564, 0.6186], ["N", 0.1611, 0.6608, 0.6016], ["N", 0.3324, 0.9978, 0.6011], ["N", 0.1754, 0.1743, 0.6029], ["N", 0.3324, 0.497, 0.6022], ["N", 0.4958, 0.8302, 0.5998], ["N", 0.5, 0.3308, 0.6019], ["N", 0.6638, 0.6643, 0.6011], ["N", 0.8361, 0.9943, 0.6027], ["N", 0.6691, 0.1653, 0.6026], ["N", 0.8328, 0.5048, 0.6018], ["N", 0.0054, 0.8378, 0.6007], ["N", 0.9941, 0.3278, 0.603], ["Ga", 0.1652, 0.6654, 0.5592], ["Ga", 0.3311, 0.0001, 0.5581], ["Ga", 0.1681, 0.1686, 0.56], ["Ga", 0.3328, 0.4983, 0.5596], ["Ga", 0.4995, 0.8311, 0.5574], ["Ga", 0.4996, 0.3332, 0.5595], ["Ga", 0.6662, 0.6657, 0.559], ["Ga", 0.8346, 0.9996, 0.5599], ["Ga", 0.6698, 0.1689, 0.5587], ["Ga", 0.8341, 0.5015, 0.5593], ["Ga", 0.0003, 0.8342, 0.5588], ["Ga", 0.9999, 0.3328, 0.5601], ["N", 0.0, 0.5, 0.5452], ["N", 0.1667, 0.8333, 0.5452], ["N", 0.0, 0.0, 0.5452], ["N", 0.1667, 0.3333, 0.5452], ["N", 0.3333, 0.6667, 0.5452], ["N", 0.3333, 0.1667, 0.5452], ["N", 0.5, 0.5, 0.5452], ["N", 0.6667, 0.8333, 0.5452], ["N", 0.5, 0.0, 0.5452], ["N", 0.6667, 0.3333, 0.5452], ["N", 0.8333, 0.6667, 0.5452], ["N", 0.8333, 0.1667, 0.5452], ["Ga", 0.0, 0.5, 0.5022], ["Ga", 0.1667, 0.8333, 0.5022], ["Ga", 0.0, 0.0, 0.5022], ["Ga", 0.1667, 0.3333, 0.5022], ["Ga", 0.3333, 0.6667, 0.5022], ["Ga", 0.3333, 0.1667, 0.5022], ["Ga", 0.5, 0.5, 0.5022], ["Ga", 0.6667, 0.8333, 0.5022], ["Ga", 0.5, 0.0, 0.5022], ["Ga", 0.6667, 0.3333, 0.5022], ["Ga", 0.8333, 0.6667, 0.5022], ["Ga", 0.8333, 0.1667, 0.5022], ["N", 0.1667, 0.6667, 0.4881], ["N", 0.3333, 1.0, 0.4881], ["N", 0.1667, 0.1667, 0.4881], ["N", 0.3333, 0.5, 0.4881], ["N", 0.5, 0.8333, 0.4881], ["N", 0.5, 0.3333, 0.4881], ["N", 0.6667, 0.6667, 0.4881], ["N", 0.8333, 1.0, 0.4881], ["N", 0.6667, 0.1667, 0.4881], ["N", 0.8333, 0.5, 0.4881], ["N", 0.0, 0.8333, 0.4881], ["N", 1.0, 0.3333, 0.4881], ["Ga", 0.1667, 0.6667, 0.4451], ["Ga", 0.3333, 1.0, 0.4451], ["Ga", 0.1667, 0.1667, 0.4451], ["Ga", 0.3333, 0.5, 0.4451], ["Ga", 0.5, 0.8333, 0.4451], ["Ga", 0.5, 0.3333, 0.4451], ["Ga", 0.6667, 0.6667, 0.4451], ["Ga", 0.8333, 1.0, 0.4451], ["Ga", 0.6667, 0.1667, 0.4451], ["Ga", 0.8333, 0.5, 0.4451], ["Ga", 0.0, 0.8333, 0.4451], ["Ga", 1.0, 0.3333, 0.4451], ["N", 0.0, 0.5, 0.4311], ["N", 0.1667, 0.8333, 0.4311], ["N", 0.0, 0.0, 0.4311], ["N", 0.1667, 0.3333, 0.4311], ["N", 0.3333, 0.6667, 0.4311], ["N", 0.3333, 0.1667, 0.4311], ["N", 0.5, 0.5, 0.4311], ["N", 0.6667, 0.8333, 0.4311], ["N", 0.5, 0.0, 0.4311], ["N", 0.6667, 0.3333, 0.4311], ["N", 0.8333, 0.6667, 0.4311], ["N", 0.8333, 0.1667, 0.4311], ["Ga", 0.0, 0.5, 0.3881], ["Ga", 0.1667, 0.8333, 0.3881], ["Ga", 0.0, 0.0, 0.3881], ["Ga", 0.1667, 0.3333, 0.3881], ["Ga", 0.3333, 0.6667, 0.3881], ["Ga", 0.3333, 0.1667, 0.3881], ["Ga", 0.5, 0.5, 0.3881], ["Ga", 0.6667, 0.8333, 0.3881], ["Ga", 0.5, 0.0, 0.3881], ["Ga", 0.6667, 0.3333, 0.3881], ["Ga", 0.8333, 0.6667, 0.3881], ["Ga", 0.8333, 0.1667, 0.3881], ["N", 0.1667, 0.6667, 0.374], ["N", 0.3333, 1.0, 0.374], ["N", 0.1667, 0.1667, 0.374], ["N", 0.3333, 0.5, 0.374], ["N", 0.5, 0.8333, 0.374], ["N", 0.5, 0.3333, 0.374], ["N", 0.6667, 0.6667, 0.374], ["N", 0.8333, 1.0, 0.374], ["N", 0.6667, 0.1667, 0.374], ["N", 0.8333, 0.5, 0.374], ["N", 0.0, 0.8333, 0.374], ["N", 1.0, 0.3333, 0.374], ["H", 0.3333, 1.0, 0.3516], ["H", 0.1667, 0.1667, 0.3516], ["H", 0.3333, 0.5, 0.3516], ["H", 0.5, 0.8333, 0.3516], ["H", 0.6667, 0.6667, 0.3516], ["H", 0.6667, 0.1667, 0.3516], ["H", 0.8333, 0.5, 0.3516], ["H", 0.0, 0.8333, 0.3516], ["H", 1.0, 0.3333, 0.3516], ["Ga", 0.9883, 0.4956, 0.0021], ["Ga", 0.1683, 0.8325, 0.0007], ["Ga", 0.005, 0.0085, 0.9993], ["Ga", 0.1672, 0.3384, 0.0014], ["Ga", 0.3409, 0.6645, 0.001], ["Ga", 0.3358, 0.1638, 0.999], ["Ga", 0.5131, 0.5038, 0.0013], ["Ga", 0.6684, 0.8364, 0.001], ["Ga", 0.4982, 0.9977, 0.9998], ["Ga", 0.6673, 0.3372, 0.0015], ["Ga", 0.837, 0.673, 0.0032], ["Ga", 0.8322, 0.1658, 0.9984], ["N", 0.167, 0.6618, 0.0131], ["N", 0.3338, 0.9987, 0.0146], ["N", 0.1729, 0.172, 0.0134], ["N", 0.3405, 0.4995, 0.0148], ["N", 0.5009, 0.8345, 0.0147], ["N", 0.4985, 0.3293, 0.0146], ["N", 0.6714, 0.6734, 0.0159], ["N", 0.8359, 0.0035, 0.0142], ["N", 0.6659, 0.1668, 0.0133], ["N", 0.8293, 0.5032, 0.0166], ["N", 0.0067, 0.8412, 0.0143], ["N", 0.9965, 0.3324, 0.0144], ["Ga", 0.167, 0.666, 0.0566], ["Ga", 0.3338, 0.0004, 0.057], ["Ga", 0.1679, 0.1672, 0.0565], ["Ga", 0.3345, 0.4998, 0.0572], ["Ga", 0.5003, 0.8339, 0.0572], ["Ga", 0.4992, 0.3322, 0.0571], ["Ga", 0.6669, 0.6677, 0.0579], ["Ga", 0.8339, 0.0008, 0.0567], ["Ga", 0.6668, 0.1664, 0.0564], ["Ga", 0.8324, 0.5002, 0.0584], ["Ga", 0.0014, 0.8353, 0.0571], ["Ga", 0.9989, 0.3324, 0.0571], ["N", 0.0, 0.5, 0.0711], ["N", 0.1667, 0.8333, 0.0711], ["N", 0.0, 0.0, 0.0711], ["N", 0.1667, 0.3333, 0.0711], ["N", 0.3333, 0.6667, 0.0711], ["N", 0.3333, 0.1667, 0.0711], ["N", 0.5, 0.5, 0.0711], ["N", 0.6667, 0.8333, 0.0711], ["N", 0.5, 0.0, 0.0711], ["N", 0.6667, 0.3333, 0.0711], ["N", 0.8333, 0.6667, 0.0711], ["N", 0.8333, 0.1667, 0.0711], ["Ga", 0.0, 0.5, 0.1141], ["Ga", 0.1667, 0.8333, 0.1141], ["Ga", 0.0, 0.0, 0.1141], ["Ga", 0.1667, 0.3333, 0.1141], ["Ga", 0.3333, 0.6667, 0.1141], ["Ga", 0.3333, 0.1667, 0.1141], ["Ga", 0.5, 0.5, 0.1141], ["Ga", 0.6667, 0.8333, 0.1141], ["Ga", 0.5, 0.0, 0.1141], ["Ga", 0.6667, 0.3333, 0.1141], ["Ga", 0.8333, 0.6667, 0.1141], ["Ga", 0.8333, 0.1667, 0.1141], ["N", 0.1667, 0.6667, 0.1282], ["N", 0.3333, 1.0, 0.1282], ["N", 0.1667, 0.1667, 0.1282], ["N", 0.3333, 0.5, 0.1282], ["N", 0.5, 0.8333, 0.1282], ["N", 0.5, 0.3333, 0.1282], ["N", 0.6667, 0.6667, 0.1282], ["N", 0.8333, 1.0, 0.1282], ["N", 0.6667, 0.1667, 0.1282], ["N", 0.8333, 0.5, 0.1282], ["N", 0.0, 0.8333, 0.1282], ["N", 1.0, 0.3333, 0.1282], ["Ga", 0.1667, 0.6667, 0.1711], ["Ga", 0.3333, 1.0, 0.1711], ["Ga", 0.1667, 0.1667, 0.1711], ["Ga", 0.3333, 0.5, 0.1711], ["Ga", 0.5, 0.8333, 0.1711], ["Ga", 0.5, 0.3333, 0.1711], ["Ga", 0.6667, 0.6667, 0.1711], ["Ga", 0.8333, 1.0, 0.1711], ["Ga", 0.6667, 0.1667, 0.1711], ["Ga", 0.8333, 0.5, 0.1711], ["Ga", 0.0, 0.8333, 0.1711], ["Ga", 1.0, 0.3333, 0.1711], ["N", 0.0, 0.5, 0.1852], ["N", 0.1667, 0.8333, 0.1852], ["N", 0.0, 0.0, 0.1852], ["N", 0.1667, 0.3333, 0.1852], ["N", 0.3333, 0.6667, 0.1852], ["N", 0.3333, 0.1667, 0.1852], ["N", 0.5, 0.5, 0.1852], ["N", 0.6667, 0.8333, 0.1852], ["N", 0.5, 0.0, 0.1852], ["N", 0.6667, 0.3333, 0.1852], ["N", 0.8333, 0.6667, 0.1852], ["N", 0.8333, 0.1667, 0.1852], ["Ga", 0.0, 0.5, 0.2282], ["Ga", 0.1667, 0.8333, 0.2282], ["Ga", 0.0, 0.0, 0.2282], ["Ga", 0.1667, 0.3333, 0.2282], ["Ga", 0.3333, 0.6667, 0.2282], ["Ga", 0.3333, 0.1667, 0.2282], ["Ga", 0.5, 0.5, 0.2282], ["Ga", 0.6667, 0.8333, 0.2282], ["Ga", 0.5, 0.0, 0.2282], ["Ga", 0.6667, 0.3333, 0.2282], ["Ga", 0.8333, 0.6667, 0.2282], ["Ga", 0.8333, 0.1667, 0.2282], ["N", 0.1667, 0.6667, 0.2422], ["N", 0.3333, 1.0, 0.2422], ["N", 0.1667, 0.1667, 0.2422], ["N", 0.3333, 0.5, 0.2422], ["N", 0.5, 0.8333, 0.2422], ["N", 0.5, 0.3333, 0.2422], ["N", 0.6667, 0.6667, 0.2422], ["N", 0.8333, 1.0, 0.2422], ["N", 0.6667, 0.1667, 0.2422], ["N", 0.8333, 0.5, 0.2422], ["N", 0.0, 0.8333, 0.2422], ["N", 1.0, 0.3333, 0.2422], ["H", 0.3333, 1.0, 0.2646], ["H", 0.1667, 0.1667, 0.2646], ["H", 0.3333, 0.5, 0.2646], ["H", 0.5, 0.8333, 0.2646], ["H", 0.6667, 0.6667, 0.2646], ["H", 0.6667, 0.1667, 0.2646], ["H", 0.8333, 0.5, 0.2646], ["H", 0.0, 0.8333, 0.2646], ["H", 1.0, 0.3333, 0.2646], ["O", 0.0056, 0.0352, 0.9595], ["O", 0.9559, 0.0323, 0.894], ["Sm", 0.2869, 0.1106, 0.8139], ["O", 0.8117, 0.1879, 0.7914], ["O", 0.3207, 0.2823, 0.776], ["O", 0.1732, 0.2396, 0.8466], ["Sm", 0.0544, 0.0873, 0.7484], ["O", 0.77, 0.6524, 0.9093], ["Sm", 0.4996, 0.8121, 0.9283], ["O", 0.3904, 0.9849, 0.7127], ["O", 0.3268, 0.6641, 0.6538], ["O", 0.0898, 0.9631, 0.8489], ["O", 0.5035, 0.4909, 0.6569], ["Sm", 0.5562, 0.17, 0.687], ["O", 0.4347, 0.6021, 0.9017], ["O", 0.0472, 0.0238, 0.6563], ["O", 0.0299, 0.2636, 0.7334], ["Sm", 0.8323, 0.9091, 0.6752], ["O", 0.8148, 0.9252, 0.7729], ["O", 0.0506, 0.4162, 0.8407], ["O", 0.9757, 0.6065, 0.9135], ["O", 0.6129, 0.9879, 0.8529], ["O", 0.6811, 0.3591, 0.9611], ["Sm", 0.9053, 0.8602, 0.8146], ["Nb", 0.7834, 0.0278, 0.8724], ["O", 0.1522, 0.3435, 0.6592], ["O", 0.219, 0.4708, 0.7922], ["O", 0.9478, 0.501, 0.9628], ["O", 0.2923, 0.7932, 0.9116], ["O", 0.9573, 0.9152, 0.7161], ["Sm", 0.6621, 0.189, 0.9315], ["O", 0.0832, 0.0696, 0.7958], ["O", 0.0383, 0.5119, 0.7195], ["Sm", 0.8372, 0.856, 0.9352], ["O", 0.5116, 0.8992, 0.762], ["O", 0.6857, 0.8612, 0.8956], ["O", 0.9702, 0.5069, 0.7773], ["Sm", 0.1665, 0.9674, 0.6903], ["O", 0.1742, 0.8329, 0.6546], ["Nb", 0.8051, 0.5294, 0.937], ["Sm", 0.7255, 0.5298, 0.6824], ["O", 0.5538, 0.5088, 0.9625], ["O", 0.6246, 0.8227, 0.6535], ["O", 0.3454, 0.7004, 0.7161], ["Sm", 0.6652, 0.9636, 0.8016], ["Sm", 0.4531, 0.5674, 0.805], ["Sm", 0.0119, 0.2131, 0.9294], ["Sm", 0.3712, 0.4482, 0.9381], ["O", 0.8409, 0.7171, 0.6541], ["Sm", 0.2595, 0.4645, 0.8675], ["O", 0.3525, 0.1426, 0.8623], ["O", 0.6777, 0.3397, 0.655], ["O", 0.3568, 0.1454, 0.6577], ["Nb", 0.457, 0.3517, 0.7469], ["O", 0.8225, 0.1903, 0.8935], ["O", 0.1769, 0.9783, 0.9073], ["O", 0.2136, 0.715, 0.7658], ["O", 0.7343, 0.3893, 0.9057], ["Sm", 0.0308, 0.2524, 0.8098], ["O", 0.8681, 0.0424, 0.836], ["O", 0.3656, 0.4551, 0.7194], ["O", 0.3068, 0.9193, 0.8174], ["O", 0.1397, 0.787, 0.7203], ["O", 0.6847, 0.7068, 0.7027], ["Sm", 0.7669, 0.7354, 0.7471], ["O", 0.6661, 0.8422, 0.9608], ["Sm", 0.1595, 0.6353, 0.8146], ["O", 0.8253, 0.1697, 0.9579], ["O", 0.7468, 0.2346, 0.7125], ["Sm", 0.201, 0.4803, 0.7442], ["Nb", 0.3123, 0.9771, 0.9341], ["O", 0.8297, 0.5682, 0.7295], ["Sm", 0.4794, 0.6526, 0.684], ["O", 0.1887, 0.8269, 0.9603], ["Nb", 0.1884, 0.1241, 0.8765], ["Sm", 0.933, 0.4437, 0.8773], ["Sm", 0.1578, 0.6577, 0.6797], ["Sm", 0.7807, 0.3123, 0.7577], ["O", 0.5628, 0.5376, 0.7632], ["O", 0.1646, 0.3691, 0.9616], ["O", 0.9753, 0.4869, 0.657], ["Sm", 0.6329, 0.647, 0.8687], ["O", 0.4556, 0.4722, 0.8452], ["O", 0.2342, 0.2733, 0.9044], ["O", 0.654, 0.7595, 0.8213], ["O", 0.8195, 0.1218, 0.6583], ["O", 0.5317, 0.3434, 0.7065], ["Nb", 0.356, 0.8436, 0.7396], ["Sm", 0.369, 0.8888, 0.8618], ["O", 0.2582, 0.1618, 0.7211], ["O", 0.4654, 0.0433, 0.9058], ["Sm", 0.0014, 0.7771, 0.8815], ["O", 0.0949, 0.433, 0.9043], ["O", 0.836, 0.6866, 0.8485], ["Sm", 0.947, 0.3043, 0.6875], ["O", 0.4878, 0.9871, 0.9589], ["O", 0.563, 0.2794, 0.7634], ["O", 0.1066, 0.6809, 0.8594], ["O", 0.3547, 0.675, 0.8385], ["Nb", 0.0075, 0.6469, 0.7485], ["O", 0.9646, 0.76, 0.7732], ["Sm", 0.3125, 0.3039, 0.6808], ["O", 0.3426, 0.132, 0.9581], ["O", 0.8514, 0.69, 0.963], ["O", 0.3598, 0.65, 0.9605], ["Sm", 0.1506, 0.6007, 0.9393]]}, "definitions": "The barrier for holes is the channel's valence edge less the insulator's, and that for electrons is the insulator's conduction edge less the channel's. By our own rule, the glass's valence edge passes over one filled level for every 20 anions, which in oxides usually puts it 0.2 to 0.7 eV under the highest, and with nitrogen can put it further. Its conduction edge passes over up to as many empty levels that are spread over fewer than ten atoms.", "run_times": ["r²SCAN and HSE06 on the channel's crystal in our DFT code (4 atoms): 11 s on 16 vCPUs (Intel Xeon).", "melt, quench and vibrations of the glass with PET-MAD, 6 runs (97 atoms): 1,228 to 1,365 s each on 4 vCPUs (AMD EPYC).", "r²SCAN relaxation of the glass in our DFT code, 6 runs (97 atoms): 435 to 869 s each on 16 vCPUs (Intel Xeon).", "levels of the glass in our DFT code, once with HSE06 and twice with dielectric-dependent PBE0, 6 runs (97 atoms): 341 to 503 s each on 16 vCPUs (Intel Xeon).", "melt and quench of the insulator on the channel with PET-MAD, 10 runs (274 atoms): 863 to 1,478 s each on 16 vCPUs (AMD EPYC).", "r²SCAN relaxation of the stack in our DFT code, 10 runs (364 atoms): 474 to 1,004 s each on 16 vCPUs (Intel Xeon)."]}